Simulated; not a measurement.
{"formula": "Co3Sn2", "space_group": "Pnma", "property": "Mössbauer parameters", "of": {"nucleus": "119Sn"}, "method": {"name": "r²SCAN", "program": "dft", "known_error": "In our tests its isomer shifts missed 27 measured ones by 0.12 mm/s on average, and its splittings were typically a quarter off, and too large for tin(II)."}, "notes": ["The parameters are for atoms at rest. The splitting has the sign of eQVzz, for the excited nucleus's tabulated quadrupole moment Q of −132 mb (Stone, IAEA, INDC(NDS)-0833, 2021). A site's number counts its element's sites in the structure's order.", "The hyperfine field rests on the calculated magnetic order, leaves out its orbital and dipolar parts, and isn't given as a value. At Sb in Pd₂MnSb it was 15% too large (Phys. Rev. C 13, OSTI 7362589).", "The isomer shift is against CaSnO₃ or SnO₂, from the density at the nucleus by a straight line that is fitted to measured shifts. How well it ranks similar crystals hasn't been tested.", "Spin–orbit coupling is left out, which can move the gradients at and beside Sn. In our tests it moved some heavy elements' by next to nothing, and Bi's in Bi₂Se₃ by over half.", "The gradients are those of the magnetic state, whose order, uneven filling of the orbitals or slight distortion can give a site a gradient or an asymmetry that the structure's symmetry forbids.", "The remaining notes are on the crystal's structure and ground state.", "r²SCAN puts the magnetic metals Cr, Fe and Co too low in energy beside many of their compounds, so one that has been made can seem unstable, most of all where that element is among its competing phases. r²SCAN puts grey tin, the reference for Sn, about 0.1 eV per atom too far below white tin, the metal (against the real difference in Mehl et al., arXiv:2010.07168). So a metal's formation energy can be about 0.1 eV too high for each Sn atom, as our fit to measured intermetallics also finds, with a wide scatter. That changes its energy above the hull only where elemental Sn is a competing phase.", "r²SCAN can give a metal moments that are too large, or that the real one lacks, and can choose the wrong order."], "caution": "The crystal's structure or ground state is in some doubt; see the notes after the results.", "structure": {"cell": {"a": 7.164, "b": 5.124, "c": 8.342}, "sites": [["Co", "4c", 0.0877, 0.25, 0.1212], ["Co", "8d", 0.2237, 0.5099, 0.8788], ["Sn", "4c", 0.3944, 0.25, 0.651], ["Sn", "4c", 0.4434, 0.25, 0.0968]], "relaxed_in": "r²SCAN", "starting_structure": "a calculated one from the Materials Project"}, "values": {"sites": {"Sn1": {"isomer_shift_mm_per_s": 1.61, "quadrupole_splitting_mm_per_s": -1.23, "Vzz_1e21_V_per_m2": 14.8, "asymmetry": 0.2, "Vzz_axis": "at 89° to its shortest bond (to Co)", "contact_hyperfine_field_T": null}, "Sn2": {"isomer_shift_mm_per_s": 1.68, "quadrupole_splitting_mm_per_s": 1.71, "Vzz_1e21_V_per_m2": -18.7, "asymmetry": 0.8, "Vzz_axis": "at 26° to its shortest bond (to Co)", "contact_hyperfine_field_T": null}}, "mean_isomer_shift_mm_per_s": 1.64}, "ground_state": {"method": "r²SCAN", "program": "dft", "energy_above_hull_meV_per_atom": 96, "magnetic_order": "ferromagnetic", "kind_of_order_is_decided_in_this_method": false}, "notes_on_the_results": {"notes": ["At Sn1 the calculation gives a contact hyperfine field of +14.1 T, counted as positive along the crystal's net spin moment.", "At Sn2 the calculation gives a contact hyperfine field of +16.5 T, counted as positive along the crystal's net spin moment.", "By Löwdin's projections, Sn1's valence shell holds 1.49 s and 3.04 p electrons, of which the p orbital along the axis of Vzz holds 0.91 electrons, and the two across it 1.07 each on average; Sn2's valence shell holds 1.47 s and 2.97 p electrons, of which the p orbital along the axis of Vzz holds 1.14 electrons, and the two across it 0.91 each on average. These counts move charge from anions to cations, so they compare only between sites with like neighbours, and to about 0.03 electron. They can explain a change of tens of percent in a gradient, but no smaller one. In a few test crystals an s electron was worth about +3.6 mm/s of shift, and a p electron −0.4.", "The remaining notes are on the crystal's structure and ground state.", "The magnetic order is undecided, since the lowest states are too close to rank with confidence."]}, "run_times": {"this_property": ["r²SCAN single point with electric field gradients, 2 runs (20 atoms, spin-polarised): 61 s (280 k-points) and 3.1 min (630 k-points) on 16 vCPUs (AMD EPYC).", "r²SCAN single point (20 atoms, 280 k-points, spin-polarised): 1.9 min on 16 vCPUs (AMD EPYC).", "Together these used 97 vCPU-minutes."]}}